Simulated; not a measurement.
{"host": "amorphous VN", "what": "The cells of an amorphous conductor, as hosts for diffusing guests.", "lab_check": "Only four hosts' densities were compared with measured ones, and with no pass mark. The main method's was 3% under that of Ta–Si–N (from Pokela et al.'s atomic density, 1991), 7% over that of Ni–P (Ogi et al., 2002), 0.2% under that of CuZr (as quoted in arXiv:2508.11989), and 3% under that of Pd₄Si (as quoted by Rodríguez et al., 2022).", "method": "Plane-wave PAW r²SCAN, with a Gaussian smearing of 0.1 eV. The lattices and values are on a shifted 2×2×2 mesh, and the atoms were last relaxed at the one k-point (¼, ¼, ¼). PBEsol's and RPBE's densities only scale those cells to the same pressure. The states at the Fermi level are a mean over 0.5 eV, of both spins. Neighbours lie within 0.45 Å of the sum of the two covalent radii.", "cells": "3 periodic cells with no surface, chosen from four or five for a low energy and no strong Bragg peak, though so small a cell can be partly ordered or demixed. Learned potentials quenched them from the melt (PET-MAD-S 1.6 at about 200 and 600 K/ps), with springs to keep hot anions from pairing. The learned PET-MAD-S 1.6 annealed each briefly and kept whichever of 500 or more local disturbances, swaps of unlike atoms among them, lowered it, and r²SCAN relaxed it to about zero stress. Such a glass can still settle further, and a deposited film can be more porous, less pure or crystalline.", "atoms_in_a_cell": {"N": 60, "V": 60}, "in_r²SCAN_without_spin": {"density_g_cm3": 5.51, "one_cell's_rough_bulk_modulus_GPa": 230, "states_at_the_Fermi_level_per_eV_and_atom": 0.57, "mean_Bader_charges_e": {"N": -1.55, "V": 1.55}}, "density_g_cm3": {"r²SCAN": 5.51, "PBEsol": 5.6, "RPBE": 5.33}, "neighbours_in_r²SCAN": {"V around N": {"count": 4.97, "mean_Å": 2.02}, "N around V": {"count": 4.97, "mean_Å": 2.02}, "V around V": {"count": 9.5, "mean_Å": 2.93}}, "cells_in_r²SCAN_Å": [{"lattice": [[10.596, 0.109, -0.079], [0.108, 10.678, 0.028], [-0.077, 0.031, 10.378]], "atoms": "N 6.83 1.14 1.20; N 8.00 3.69 3.12; N 4.57 2.98 7.07; N 2.69 0.81 7.56; N 5.93 6.46 1.25; N 5.37 9.26 1.20; N 4.63 7.65 4.02; N 0.92 9.82 2.96; N 7.15 6.53 3.64; N 2.82 2.20 4.22; N 6.71 1.43 3.96; N 1.07 4.12 3.65; N 6.39 6.85 8.95; N 3.30 5.64 9.51; N 4.71 0.56 5.74; N 6.60 9.51 4.24; N 1.51 7.06 3.79; N 10.34 1.83 2.02; N 1.76 3.47 6.56; N 10.23 10.54 5.52; N 8.69 5.48 0.16; N 6.73 9.54 9.14; N 2.22 9.40 0.57; N 2.46 1.40 1.75; N 9.43 5.79 2.81; N 5.36 8.43 6.56; N 8.73 10.39 2.92; N 9.98 2.54 7.91; N 4.78 5.65 7.14; N 9.74 2.32 4.57; N 0.98 1.24 9.75; N 3.91 0.65 10.12; N 3.07 4.08 1.64; N 7.61 6.89 6.18; N 8.17 8.19 0.96; N 8.79 5.07 7.76; N 2.64 9.23 5.59; N 2.99 2.96 9.25; N 8.82 2.55 -0.03; N 9.93 10.26 0.31; N 1.14 7.16 9.08; N 5.20 3.69 3.66; N 5.60 3.63 0.89; N 3.25 6.99 1.44; N 4.28 10.70 3.19; N 0.25 7.40 1.25; N 7.88 9.72 6.53; N 3.51 8.71 8.58; N 2.14 6.60 6.51; N 6.52 4.06 8.78; N 6.13 1.38 8.73; N 3.39 5.27 4.77; N 9.85 8.13 5.57; N 10.05 5.54 5.50; N 0.47 4.39 1.02; N 7.70 1.62 6.56; N 9.14 7.99 8.51; N 6.80 4.14 5.86; N 0.59 4.49 8.89; N 0.79 9.69 8.17; V 0.78 8.80 4.67; V 2.95 7.29 4.91; V 5.75 0.14 10.30; V 8.88 6.84 4.43; V 10.19 0.61 3.71; V 1.07 2.60 4.98; V 6.64 5.23 10.32; V 4.71 1.70 4.08; V 0.58 5.79 2.48; V 7.86 6.58 1.80; V 3.29 3.91 3.52; V 2.37 10.38 9.18; V 6.53 2.67 2.42; V 6.75 4.77 4.05; V 9.72 4.27 4.11; V 9.66 1.22 9.34; V 3.67 10.40 1.34; V 3.21 1.95 6.13; V 4.81 7.28 7.97; V 1.21 2.99 2.08; V 6.57 0.35 5.48; V 1.77 8.18 2.13; V 4.47 4.31 8.64; V 9.34 4.06 9.17; V 6.48 8.07 0.10; V 8.82 1.00 1.37; V 9.84 9.12 1.92; V 7.48 0.26 7.97; V 8.61 9.44 4.63; V 8.55 9.24 9.75; V 0.91 0.37 1.06; V 10.49 6.01 10.18; V 2.85 7.54 9.95; V 9.77 9.40 7.07; V 4.63 9.51 4.69; V 9.29 6.78 7.03; V 2.32 0.47 3.49; V 6.45 2.85 7.34; V 2.09 4.21 10.24; V 9.62 1.59 6.35; V 3.97 9.80 7.04; V 4.23 1.68 8.56; V 6.18 10.71 2.68; V 1.32 2.18 8.16; V 1.42 10.59 6.48; V 6.70 2.61 10.14; V 7.81 2.67 4.90; V 7.24 8.22 7.65; V 1.47 5.09 5.36; V 4.26 5.40 0.85; V 9.04 4.08 1.46; V 4.78 7.72 2.17; V 4.80 4.36 5.80; V 6.81 5.52 7.44; V 10.43 4.26 6.93; V 0.56 8.68 10.06; V 6.43 7.75 4.92; V 1.95 8.27 7.39; V 3.96 2.51 0.66; V 1.83 5.76 8.15"}, {"lattice": [[10.607, 0.092, -0.156], [0.09, 10.332, 0.09], [-0.154, 0.089, 10.586]], "atoms": "N 4.77 8.10 7.09; N 8.84 4.32 2.26; N 5.92 5.02 5.88; N 1.32 6.49 3.67; N 6.24 4.05 3.28; N 6.12 1.40 2.54; N 3.35 1.46 2.84; N 2.11 2.03 6.41; N 2.15 6.86 1.12; N 7.30 10.18 7.70; N 7.31 1.51 5.36; N 8.02 6.46 7.38; N 0.31 2.98 3.79; N 0.13 5.47 7.33; N 6.13 3.06 8.58; N 4.91 2.43 6.00; N 4.31 6.04 2.42; N 8.70 3.69 7.73; N 5.90 0.20 0.16; N 0.57 7.86 9.73; N 0.63 0.14 4.09; N 8.14 8.99 1.76; N 2.59 9.52 8.81; N 3.13 10.33 0.83; N 8.44 3.82 5.16; N 8.92 9.27 4.55; N 0.33 9.54 1.56; N 4.79 8.51 1.34; N 10.22 1.01 6.62; N 3.47 3.75 4.08; N 8.95 1.50 2.18; N 1.15 1.93 1.34; N 5.53 9.42 3.50; N 7.13 6.79 3.29; N 9.52 6.21 4.64; N 4.48 3.30 0.56; N 0.22 0.78 9.42; N 2.42 5.44 5.80; N 8.26 0.71 9.96; N 6.93 8.19 5.54; N 4.35 6.97 4.72; N 8.52 8.55 9.42; N 2.51 2.09 9.18; N 4.02 10.38 5.47; N 2.58 6.96 8.09; N 9.21 5.90 9.82; N 7.12 3.00 0.31; N 1.13 4.58 1.79; N 9.83 8.67 7.22; N 1.30 4.52 9.59; N 3.59 4.13 7.79; N 2.54 8.89 3.22; N 3.93 5.86 10.22; N 9.60 3.14 10.29; N 10.01 7.02 1.61; N 4.69 0.80 8.37; N 1.33 8.11 5.86; N 6.91 5.90 0.58; N 5.90 5.76 8.51; N 5.80 8.18 9.68; V 8.02 7.06 1.66; V 10.02 0.94 0.42; V 4.09 4.35 5.99; V 5.67 5.77 3.93; V 3.13 7.30 6.24; V 4.73 2.89 2.58; V 3.36 1.91 4.89; V 7.31 8.72 3.57; V 9.93 8.40 0.27; V 2.32 9.58 4.98; V 2.02 3.05 2.93; V 9.17 2.63 3.80; V 8.80 2.30 6.40; V 7.96 2.52 9.25; V 1.46 9.79 10.43; V 8.46 4.51 0.29; V 0.92 2.55 10.05; V 9.12 5.20 6.36; V 1.17 7.79 2.32; V 7.58 10.00 5.91; V 5.31 1.98 9.92; V 7.27 2.94 2.17; V 3.92 9.83 7.43; V 9.68 7.06 8.34; V 6.87 4.40 7.57; V 4.88 10.38 1.88; V 3.03 5.63 3.95; V 1.37 0.76 7.86; V 9.38 10.25 8.38; V 1.82 0.25 2.37; V 10.36 3.37 1.56; V 10.12 4.58 8.76; V 0.52 5.88 0.42; V 3.03 5.13 1.17; V 6.20 6.75 6.65; V 1.22 8.46 7.83; V 7.00 9.73 9.43; V 10.48 9.67 5.68; V 5.06 8.77 5.32; V 7.55 0.41 1.24; V 4.12 8.01 3.06; V 8.06 5.10 3.79; V 2.50 7.47 9.96; V 0.68 1.64 5.20; V 6.49 3.27 5.09; V 0.72 6.38 5.45; V 4.58 7.12 8.68; V 1.99 5.29 7.65; V 6.24 1.57 7.24; V 4.28 9.42 10.12; V 3.57 2.26 7.51; V 3.14 3.91 9.62; V 8.72 7.60 5.83; V 9.71 10.13 2.98; V 5.66 0.82 4.42; V 5.18 6.80 0.86; V 10.38 5.66 2.82; V 7.28 6.92 9.41; V 3.06 1.94 0.78; V 5.76 4.60 10.07"}, {"lattice": [[10.723, -0.021, -0.059], [-0.018, 10.342, -0.118], [-0.058, -0.115, 10.748]], "atoms": "N 2.83 1.82 8.91; N 10.61 9.40 3.71; N 8.39 3.32 7.49; N 6.69 5.90 5.68; N 5.84 7.86 4.15; N 10.21 4.07 1.56; N 3.59 4.02 7.20; N 2.64 4.34 9.79; N 10.30 5.11 9.86; N 9.76 1.83 5.53; N 4.85 3.90 4.75; N 9.40 7.18 0.84; N 8.82 7.39 5.29; N 1.51 7.48 -0.04; N 4.53 0.85 0.02; N 6.80 1.06 1.10; N 8.96 2.08 10.64; N 0.85 10.04 6.33; N 3.52 1.39 4.81; N 4.53 5.98 2.38; N 2.19 3.81 3.73; N 1.87 9.62 9.21; N 9.04 1.29 2.44; N 7.84 7.30 8.07; N 10.34 7.73 8.85; N 5.44 8.22 7.17; N 1.66 2.31 6.34; N 0.91 4.84 7.53; N 3.04 8.99 5.08; N 4.69 8.82 9.70; N 7.25 5.27 3.00; N 0.56 6.73 3.24; N 7.25 4.13 0.65; N 3.67 6.39 5.26; N 8.21 9.25 10.32; N 9.32 5.29 6.50; N 5.46 2.97 9.27; N 0.20 0.17 0.75; N 4.12 3.30 1.56; N 2.01 5.40 1.47; N 8.11 8.70 2.93; N 5.84 8.83 1.24; N 7.01 6.67 10.53; N 7.46 2.71 4.66; N 9.96 0.19 8.51; N 4.08 0.12 7.40; N 4.46 6.31 10.25; N 7.07 0.76 8.95; N 5.67 5.49 8.13; N 2.61 7.00 8.01; N 6.06 1.52 6.55; N 2.83 8.68 2.45; N 10.37 4.31 4.38; N 0.85 1.62 3.21; N 0.74 7.00 5.98; N 0.20 2.51 8.68; N 3.12 0.68 2.08; N 7.65 9.65 6.26; N 1.63 2.47 0.48; N 5.57 0.69 3.49; V 4.97 1.57 1.76; V 0.71 4.83 2.82; V 9.97 4.33 8.09; V 10.23 6.16 4.76; V 1.27 10.15 2.29; V 6.20 9.29 3.01; V 3.93 2.70 10.29; V 1.75 7.26 1.84; V 4.02 7.74 3.82; V 7.10 7.75 6.34; V 5.44 2.03 4.87; V 0.95 1.07 9.83; V 5.86 7.33 8.95; V 3.78 5.49 8.66; V 7.24 1.58 3.05; V 2.74 0.42 6.19; V 7.46 6.95 3.89; V 3.63 5.10 3.80; V 3.55 0.11 9.26; V 7.53 5.20 7.39; V 2.26 5.71 6.62; V 7.73 8.29 1.05; V 8.23 9.50 8.43; V 9.14 4.08 0.02; V 6.69 4.40 4.50; V 8.87 6.58 9.67; V 9.92 7.90 2.56; V 0.87 6.30 9.01; V 8.96 3.70 5.53; V 2.37 2.42 2.25; V 9.98 0.85 3.87; V 6.16 9.96 10.26; V 3.00 7.93 9.67; V 1.06 8.66 5.17; V 6.79 2.50 8.02; V 0.23 1.39 7.02; V 8.75 9.16 4.63; V 8.63 0.60 0.72; V 9.60 7.05 7.09; V 0.47 9.28 8.07; V 9.06 1.83 8.78; V 4.88 5.17 6.26; V 4.37 2.14 7.63; V 1.06 4.28 0.30; V 3.13 3.13 5.53; V 0.70 2.83 4.72; V 3.72 10.20 3.59; V 3.69 5.06 0.71; V 7.95 5.87 1.35; V 6.03 10.13 7.34; V 5.81 4.29 1.91; V 6.91 2.32 10.55; V 6.11 4.93 9.95; V 10.66 2.09 1.43; V 5.45 6.93 1.05; V 7.98 1.13 5.80; V 3.74 7.84 6.54; V 2.00 3.42 8.24; V 10.68 8.54 0.16; V 4.03 9.49 0.95"}], "run_times": ["r²SCAN relaxations of a host's cell, and its pressures in PBEsol and RPBE, in the DFT code, 3 runs (120 atoms): 33 to 44 s each on one H200.", "r²SCAN relaxations of a host's cell, and its pressures in PBEsol and RPBE, in the DFT code (120 atoms): 36 s on one H100.", "a search for open vacancies on the learned potential PET-MAD-S 1.6, 3 runs (120 atoms): 2,045 to 2,854 s each on 8 vCPUs (AMD EPYC).", "a search for paths on the learned potential PET-MAD-S 1.6, 3 runs (119 atoms): 2,629 to 2,850 s each on 4 vCPUs (AMD EPYC).", "r²SCAN relaxations and elastic bands in the DFT code, for a hop into a vacancy, 12 runs (119 atoms): 107 to 424 s each on one H200.", "searches for lower electronic states, and single points in r²SCAN, PBEsol and RPBE, in the DFT code (120 atoms): 147 s on one H100.", "searches for lower electronic states, and single points in r²SCAN, PBEsol and RPBE, in the DFT code, 2 runs (120 atoms): 117 to 245 s each on one H200.", "r²SCAN relaxations at two volumes in the DFT code (120 atoms): 13 s on one H100."]}